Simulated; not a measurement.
{"formula": "HfCrB2", "space_group": "Amm2", "property": "optical response and colour of a metal", "method": {"name": "r²SCAN", "program": "dft", "known_error": "In our tests on 21 metals, its reflectance near 633 nm missed the measured one by 4 percentage points in the median, but by 19 to 28 in copper, TiN and AuAl₂, and in an earlier test by 38 in VN."}, "notes": ["The spectrum is that of independent particles, without local fields or spin–orbit coupling. The free electrons' damping isn't calculated, but taken as 0.1 eV. The transitions between bands are smeared by 0.1 eV, and their lifetimes, which would smooth peaks and dips, are left out.", "A reflectance is a flat surface's at normal incidence, and the colour is that of its mirror reflection in daylight. They and ε are means over polarisations. The film is free-standing and has that mean ε, and the sunlight is AM1.5G. The sphere is far smaller than the wavelength, and a value for a range is a mean over photon energy. The dip is the lowest clear local minimum from 390 to 750 nm, and its place is only rough.", "The remaining notes are on the crystal's structure and ground state.", "r²SCAN puts the magnetic metals Cr, Fe and Co too low in energy beside many of their compounds, so one that has been made can seem unstable, most of all where that element is among its competing phases."], "caution": "Some of these results are doubtful; see the notes after them.", "values": {"unscreened_plasma_energy_of_free_electrons_eV": null, "polarisation_of_plasmon_and_onset": "none, as they are those of the mean ε", "lowest_plasmon_eV": null, "interband_onset_eV": null, "reflectance_percent": {"450 nm": 49, "550 nm": 48, "633 nm": 55, "650 nm": 56}, "permittivity_at_633_nm": {"ε1": 3.5, "ε2": 22}, "dip_in_reflectance": {"wavelength_nm": 530, "reflectance_percent": 47}, "interband_ε2": {"0.5 eV": 34, "0.75 eV": 61, "1 eV": 47, "1.25 eV": 41, "1.5 eV": 36, "2 eV": 22, "3 eV": 15, "5 eV": 12}, "colour_CIELAB": {"L*": 76, "a*": 4, "b*": 1, "C*": 4}, "sunlight_absorbed_by_an_opaque_piece_percent": 43, "daylight_through_a_10_nm_film_percent": 22, "width_of_hyperbolic_range_eV": 0.0, "absorption_of_a_small_sphere_in_water_um2_per_um3": {"400 to 700 nm": 13, "700 to 1350 nm": 3.4}, "mean_interband_ε2_from_800_to_2500_nm": 48}, "structure": {"cell": {"a": 3.073, "b": 3.14, "c": 8.7}, "sites": [["Hf", "2a", 0, 0, 0], ["Cr", "2b", 0.5, 0, 0.288], ["B", "2a", 0, 0, 0.7165], ["B", "2b", 0.5, 0, 0.6142]], "relaxed_in": "r²SCAN", "starting_structure": "a guess, made by putting other elements into a known structure and scaling its cell"}, "ground_state": {"method": "r²SCAN", "program": "dft", "energy_above_hull_meV_per_atom": 227, "magnetic_order": "none"}, "notes_on_the_results": {"notes": ["In this method it is a semimetal, whose few free carriers depend on how the Fermi level is smeared. Their plasma energy comes out about 1.1 eV (1.2 along a, 0.9 along b and 1.1 along c), which is too rough to count as a value, and the plasmon gets none either.", "Up to 8 eV, the mean ε₂ of the transitions between bands has a local peak of 65 at 0.7 eV. It is already over 1 at 0.3 eV, the lowest energy that is looked at, so no onset is given.", "At 633 nm, by axis, ε is −4.2 + 13i along a, 8.7 + 29i along b and 5.9 + 25i along c.", "Between 0.5 and 5 eV, a small sphere of it in water absorbs with its most prominent peak at 2.20 eV, where its cross-section for each volume is 13 μm² per μm³ and ε is 0.40 + 9.3i for the polarisation that absorbs most. By 5 eV that cross-section has risen further, to 44. The sphere's plasmon needs ε₁ near −3.5 and a small ε₂.", "From 3.24 eV to 4.83 eV, ε₁ is negative for one polarisation and positive for another, and that is the widest of several such stretches. But to count as hyperbolic it has to be larger in size than ε₂ in both, and no such range is 0.05 eV wide. Within that stretch it comes nearest at 3.64 eV, where ε is 5.1 + 11i along a, −2.7 + 15i along b and 6.8 + 12i along c.", "The remaining notes are on the crystal's structure and ground state.", "The ground state's bands, in r²SCAN, touch or overlap only slightly, and that functional can close a real gap."]}, "run_times": {"this_property": ["r²SCAN single point with independent-particle optics (4 atoms, 1,350 k-points, 675-point k-mesh for the optics, 49 bands, k·p interpolation between the k-points): 39 s on 4 vCPUs (AMD EPYC)."]}}